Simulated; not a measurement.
{"formula": "TiMo3N4", "space_group": "Pm-3m", "property": "phonon spectrum", "method": {"name": "harmonic phonons by finite displacements in r²SCAN", "program": "Our DFT code for the forces and phonopy 4.13 for the interpolation, with our own scripts for the force constants and sums", "known_error": "In our tests of r²SCAN, 11 of 136 crystals with a measured structure had an imaginary mode, and in 7 crystals whose lowest mode was at 20i to 73i cm⁻¹, VASP's lay within 9 cm⁻¹ of it."}, "notes": ["The force constants are from frozen waves at 7 distinct wavevectors, on a superlattice that is at least 12 Å across.", "Its magnetic state has less symmetry than its space group, as has any distortion that comes with it, which can split modes, and where it makes two kinds of one named point, the softer is listed.", "The electrons are smeared by 0.15 eV, which weakens any anomaly that comes from the Fermi surface.", "The zone's boundary is listed only where a wave doubles the cell.", "The forces are those of its calculated ferrimagnetic order at 0 K.", "The k-points can move a metal's low modes far: in our tests a denser mesh raised one by half in one metal, and made a large imaginary one real in another.", "The spectrum is that of this magnetic state, and weak moments that the real metal lacks could hide an instability.", "The dispersion's lines are in the reciprocal axes of the conventional cell, and run from Γ up to the wave that doubles the primitive cell. A point with * is interpolated, which is least sure for the lowest branches, and can make a real mode imaginary. The moments make some equivalent directions unlike. Each line is only one of those, and its indices don't say which.", "A negative frequency is an imaginary one."], "caution": "Some of these results are doubtful; see the notes after them.", "structure": {"cell": {"a": 4.32}, "sites": [["Ti", "1a", 0, 0, 0], ["Mo", "3c", 0, 0.5, 0.5], ["N", "1b", 0.5, 0.5, 0.5], ["N", "3d", 0.5, 0, 0]], "relaxed_in": "r²SCAN", "starting_structure": "an ordered model of a disordered alloy, made by putting other elements into a structure from the Materials Project or the Crystallography Open Database and relaxing it with the learned potential PET-OMat"}, "values": {"has_imaginary_modes": true, "most_imaginary_frequency_cm-1": -298, "most_imaginary_at": "Γ", "highest_frequency_cm-1": 601, "optical_frequencies_at_gamma_cm-1": [-298, -298, -296, -174, -171, -171, -120, -120, -112, 262, 282, 282, 345, 367, 367, 443, 443, 446, 449, 462, 462], "frequencies_at_zone_boundary_cm-1": {"X": [-273, -273, -183, -154, -59, -41, -22, 38, 144, 151, 168, 175, 257, 302, 303, 315, 416, 436, 442, 446, 461, 575, 588, 599], "M": [-230, -116, -116, 99, 114, 114, 121, 129, 131, 187, 187, 195, 229, 325, 421, 421, 440, 461, 553, 553, 575, 575, 582, 585], "R": [72, 91, 91, 130, 139, 153, 153, 157, 161, 197, 197, 209, 411, 423, 451, 518, 518, 518, 552, 552, 560, 560, 574, 579]}, "dispersion_cm-1": {"(ζ, 0, 0)": {"ζ = 0": [-298, -298, -296, -174, -171, -171, -120, -120, -112, 0, 0, 0, 262, 282, 282, 345, 367, 367, 443, 443, 446, 449, 462, 462], "ζ = 1/8*": [-288, -287, -260, -172, -171, -149, -120, -119, -113, 33, 43, 77, 268, 290, 335, 348, 367, 401, 443, 447, 450, 463, 471, 488], "ζ = 1/4*": [-273, -273, -175, -165, -161, -131, -110, -76, -46, 50, 80, 133, 272, 299, 344, 358, 411, 437, 445, 450, 461, 482, 529, 543], "ζ = 3/8*": [-271, -270, -181, -157, -110, -86, 42, 78, 87, 113, 135, 169, 263, 297, 326, 330, 424, 439, 446, 450, 452, 551, 574, 585], "ζ = 1/2": [-273, -273, -183, -154, -59, -41, -22, 38, 144, 151, 168, 175, 257, 302, 303, 315, 416, 436, 442, 446, 461, 575, 588, 599]}, "(ζ, ζ, 0)": {"ζ = 0": [-298, -298, -296, -174, -171, -171, -120, -120, -112, 0, 0, 0, 262, 282, 282, 345, 367, 367, 443, 443, 446, 449, 462, 462], "ζ = 1/8*": [-277, -252, -248, -169, -150, -149, -129, -120, -106, 57, 70, 91, 273, 335, 346, 351, 400, 406, 447, 450, 470, 472, 487, 493], "ζ = 1/4*": [-242, -154, -152, -148, -119, -117, -80, -40, 30, 95, 108, 150, 276, 355, 400, 420, 444, 446, 483, 495, 525, 527, 539, 550], "ζ = 3/8*": [-226, -143, -129, 6, 72, 86, 107, 109, 126, 156, 156, 180, 247, 339, 430, 431, 431, 453, 539, 545, 564, 564, 575, 579], "ζ = 1/2": [-230, -116, -116, 99, 114, 114, 121, 129, 131, 187, 187, 195, 229, 325, 421, 421, 440, 461, 553, 553, 575, 575, 582, 585]}, "(ζ, ζ, ζ)": {"ζ = 0": [-298, -298, -296, -174, -171, -171, -120, -120, -112, 0, 0, 0, 262, 282, 282, 345, 367, 367, 443, 443, 446, 449, 462, 462], "ζ = 1/8*": [-248, -246, -241, -149, -145, -145, -126, -117, -93, 69, 69, 100, 312, 335, 348, 386, 398, 407, 468, 471, 473, 473, 484, 490], "ζ = 1/4": [-134, -133, -108, -95, -95, -47, -21, 32, 53, 103, 106, 157, 375, 392, 418, 466, 478, 500, 514, 518, 522, 523, 531, 543], "ζ = 3/8*": [-42, 44, 80, 103, 117, 121, 130, 134, 143, 162, 169, 184, 404, 417, 445, 511, 517, 526, 547, 548, 552, 554, 564, 574], "ζ = 1/2": [72, 91, 91, 130, 139, 153, 153, 157, 161, 197, 197, 209, 411, 423, 451, 518, 518, 518, 552, 552, 560, 560, 574, 579]}}, "density_of_states": {"bin_width_cm-1": 40, "percent_of_modes": [2, 5, 8, 8, 5, 0, 1, 2, 4, 4, 6, 10, 6, 8, 8, 0], "percent_imaginary": 21.6}, "mean_frequency_cm-1": null, "zero_point_energy_meV_per_atom": null, "vibrational_entropy_J_per_K_mol_atoms": null, "isochoric_heat_capacity_J_per_K_mol_atoms": null}, "ground_state": {"method": "r²SCAN", "program": "our DFT code", "energy_above_hull_meV_per_atom": 311, "magnetic_order": "ferrimagnetic"}, "notes_on_the_results": {"notes": ["The imaginary modes weren't calculated again with more k-points, although too few can make one where the bands are steep.", "There are imaginary modes at 6 of the 7 wavevectors that were calculated. The lowest calculated mode is 298i cm⁻¹ at Γ. It has 73% of its kinetic energy on Mo and 26% on N. N moves furthest. So in r²SCAN the crystal would distort at 0 K, but that functional can invent such a mode in a magnetic metal. In our test it gave a stable ferromagnet (hcp Co) a mode of about 250i cm⁻¹ in two codes, where PBEsol has a real one at 266 cm⁻¹. But 22% of the modes in its spectrum are imaginary, against 1% in that test.", "The sums over the modes don't count as values, since they need every mode to be real. With every imaginary mode, which is 21.6% of all, taken as a real one of the same size, the sums over the zone give a mean frequency of 295 cm⁻¹, a zero-point energy of 54.9 meV per atom, and at 298 K an entropy of 25.7 and a heat capacity of 20.3 J/(K·mol of atoms). The lowest gap in the spectrum runs from 209 to 229 cm⁻¹.", "The remaining notes are on the crystal's structure and ground state.", "Only some starts reach its moments, and DFT often gives such a metal moments that the real one lacks, so this one's may not be real."]}, "run_times": {"this_property": ["Our DFT code, r²SCAN single point (8 atoms, 1,024 k-points, spin-polarised): 25 s on 4 vCPUs (AMD EPYC).", "Our DFT code, r²SCAN single point, 36 runs (spin-polarised): from 33 s (8 atoms, 1,024 k-points) to 5.6 min (32 atoms, 256 k-points) on 16 vCPUs, summing to 76 min.", "phonopy, phonon spectrum and thermal properties from given force constants (8 atoms): 2 s on 4 vCPUs (AMD EPYC).", "phonopy, phonon density of states from given force constants (8 atoms): 2 s on 4 vCPUs (AMD EPYC).", "phonopy, phonon dispersion from given force constants (8 atoms): 2 s on 4 vCPUs (AMD EPYC).", "Together these used 20 vCPU-hours."]}}